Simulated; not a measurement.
{"formula": "KSb4O6I", "space_group": "P6/mmm", "property": "effective masses", "method": {"name": "r²SCAN without spin–orbit coupling or phonons, as the bare bands' conductivity masses, averaged over each edge's carriers at 300 K", "program": "The DFT code and BoltzTraP2 26.3.1", "known_error": "In our tests against HSE06 with spin–orbit coupling, r²SCAN's mean masses were 8% off for the electrons of 12 semiconductors and 13% off for the holes of nine, which were mostly too light."}, "notes": ["A carrier's mass is the harmonic mean over directions.", "The distance to the next band is the least at one k-point, among the states within 0.1 eV of the edge.", "Spin–orbit coupling on its heavy atoms can change the masses markedly.", "The remaining notes are on the crystal's structure and ground state.", "The gap in r²SCAN is typically 20 to 30% too narrow, by our tests.", "With spin–orbit coupling a gap in r²SCAN is usually too narrow, so it needn't be nearer the real one than the gap without."], "structure": {"cell": {"a": 5.771, "c": 9.588}, "sites": [["K", "1a", 0, 0, 0], ["Sb", "4h", "1/3", "2/3", 0.2836], ["O", "6i", 0.5, 0, 0.1732], ["I", "1b", 0, 0, 0.5]], "relaxed_in": "r²SCAN", "starting_structure": "a calculated one from the Alexandria database"}, "values": {"electron_mass_mₑ": 0.68, "electron_masses_by_direction_mₑ": {"in the ab plane": 0.55, "along c": 1.3}, "electron_density_of_states_mass_mₑ": 1.3, "effective_density_of_conduction_states_at_300_K_per_cm3": 3.5e+19, "conduction_bottom_at": "Γ", "distance_to_the_next_conduction_band_eV": 0.0, "hole_mass_mₑ": 0.89, "hole_masses_by_direction_mₑ": {"in the ab plane": 0.65, "along c": 3.3}, "hole_density_of_states_mass_mₑ": 2.2, "effective_density_of_valence_states_at_300_K_per_cm3": 8.3e+19, "valence_top_at": "L", "distance_to_the_next_valence_band_eV": 0.65}, "ground_state": {"method": "r²SCAN", "program": "dft", "energy_above_hull_meV_per_atom": 45, "magnetic_order": "none"}, "notes_on_the_results": {"notes": ["Two bands meet at the conduction bottom, to within 5 meV."]}, "run_times": {"this_property": ["r²SCAN single point with band energies (12 atoms, 48 k-points, bands at 24 k-points): 15 s on 4 vCPUs (Intel Xeon).", "r²SCAN single point with band energies, 4 runs (12 atoms, 48 k-points): from 13 s to 22 s (both of those: bands at 320 k-points) on 16 vCPUs (Intel Xeon), summing to 67 s.", "BoltzTraP2, band interpolation and Boltzmann transport (12 atoms, 5 bands, 334 irreducible k-points): 8 s on 4 vCPUs (AMD EPYC).", "Together these used 19 vCPU-minutes."]}}